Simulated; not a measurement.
{"formula": "HoGa2", "space_group": "P6/mmm", "property": "Bader charges", "method": {"name": "r²SCAN, with Bader's analysis of the density", "program": "our DFT code", "known_error": "In our tests on ten compounds of lanthanides with 4f in the core, our DFT code's charge on the lanthanide was 0.03 to 0.08 e higher than VASP's, and no other element's differed by more."}, "notes": ["A Bader charge is not an oxidation state: in a salt it's usually smaller, and in an alloy it also counts how the atoms share the space.", "Our own script averages the atoms' charges, and gives any maximum of the density on a bond between two like atoms of a non-metal or metalloid to those atoms.", "Electrons between the atoms, as in an electride, count as an atom's unless the density has a maximum there.", "The remaining notes are on the crystal's structure and ground state.", "Ho is calculated as trivalent, with its 4f electrons held in the core, so their moment and levels are left out. Its PAW file is pslibrary's, regenerated with an added f projector that was set by agreement with VASP."], "caution": "The crystal's structure or ground state is in some doubt; see the notes after the results.", "values": {"mean_charges_e": {"Ho": 1.55, "Ga": -0.78}, "mean_basin_volumes_Å3": {"Ho": 17.7, "Ga": 21.7}}, "structure": {"cell": {"a": 4.16, "c": 4.078}, "sites": [["Ho", "1a", 0, 0, 0], ["Ga", "2d", "1/3", "2/3", 0.5]], "relaxed_in": "r²SCAN", "starting_structure": "a measured one from the Crystallography Open Database"}, "ground_state": {"method": "r²SCAN", "program": "our DFT code", "energy_above_hull_meV_per_atom": 0, "magnetic_order_without_4f_moments": "none"}, "notes_on_the_results": {"notes": ["The remaining notes are on the crystal's structure and ground state.", "Learned potentials relaxed some other structures of this formula and put them higher, and DFT didn't calculate them, so one may still be lower."]}, "run_times": {"this_property": ["Our DFT code, r²SCAN single point with Bader charges (3 atoms, 16×16×16 k-mesh): 12 s on 4 vCPUs (AMD EPYC)."]}}